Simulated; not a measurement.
{"formula": "BaY2Te4", "space_group": "Pnma", "property": "doping limits", "method": {"name": "r²SCAN+rVV10 supercells of the charged native defects, at one k-point, corrected for their size, and set against HSE06's band edges", "program": "VASP 6.6.1, with our DFT code for the band edges and the permittivity, and pydefect 0.10.1 for the correction", "known_error": "Where two crystals' limits differed by 0.75 eV or more, the one with the lower value had reached the higher measured carrier density in 26 of 26 p-type pairs, mostly against three oxides, and 36 of 47 n-type ones, and in wide gaps the limits can be too hopeful by 0.7 eV or more."}, "notes": ["The limits are from vacancies of Ba, Y and Te; interstitial Ba, Y and Te; the antisites Te on Ba, Te on Y, Ba on Te, Y on Te, Y on Ba and Ba on Y. Of the sites of Te, only three were calculated. Net charges are in brackets, with any spin. With its electrons paired, each is taken at its usual charges, or, if it has none, at growing charges of both signs, up to one that is too great for it, and beyond 4 only as far as its ions' full charges lead. Unpaired electrons are tried where one of those states has a level for them. A listed state needn't be the defect's stable one anywhere in the gap, and at a high charge may include carriers that the host traps beside it. The supercell has 84 atoms, and its images lie 13.4 Å apart. There, at one mean-value k-point, away from Γ, VASP relaxed 120 defect structures with PBEsol, and then, with r²SCAN+rVV10, each defect's best at each charge that it held. A relaxation stops, often at its first step in the second functional, once it is predicted to gain under 4 meV more in the first or 8 meV in the second, and that gain is counted. One that runs out of steps may have up to 50 meV left. The size correction (after Kumagai and Oba) uses a static permittivity of 14.2 to 15.8 by axis.", "A limit is the Fermi level at which the first of these native defects costs nothing, and says nothing of whether a dopant dissolves or is shallow.", "The remaining notes are on the crystal's structure and ground state.", "Without spin–orbit coupling, a narrow gap in r²SCAN+rVV10 of a compound of Sb, Te, Hg or Tl can be too wide as well as too narrow.", "With spin–orbit coupling a gap in r²SCAN+rVV10 is usually too narrow, so it needn't be nearer the real one than the gap without."], "caution": "The crystal's structure or ground state is in some doubt; see the notes after the results.", "values": {"host_band_gap_eV": 1.41, "p_type_limit_above_valence_band_eV": -0.6, "n_type_limit_below_conduction_band_eV": -0.86, "growth_for_these_limits": "the best for each doping"}, "structure": {"cell": {"a": 13.708, "b": 4.458, "c": 16.193}, "sites": [["Ba", "4c", 0.2385, 0.25, 0.1695], ["Y", "4c", 0.059, 0.25, 0.3906], ["Y", "4c", 0.0815, 0.25, 0.9036], ["Te", "4c", 0.0914, 0.25, 0.5765], ["Te", "4c", 0.2956, 0.25, 0.8387], ["Te", "4c", 0.3723, 0.25, 0.5292], ["Te", "4c", 0.4726, 0.25, 0.284]], "relaxed_in": "r²SCAN+rVV10", "starting_structure": "a measured one from the Crystallography Open Database"}, "ground_state": {"method": "r²SCAN+rVV10", "program": "our DFT code", "energy_above_hull_meV_per_atom": 0, "magnetic_order": "none"}, "notes_on_the_results": {"notes": ["Aligned by the mean electrostatic potential, HSE06's valence-band top lies 0.22 eV below r²SCAN+rVV10's, and its conduction-band bottom 0.11 eV above r²SCAN+rVV10's, whose gap is 1.08 eV with the supercell's settings. These values leave out spin–orbit coupling, which narrows the ground state's gap by 0.20 eV. The chemical potentials are bounded by the crystal's competing phases, calculated in our DFT code with r²SCAN+rVV10 at 0 K. Any lower form of its own formula is ignored.", "p-type limit: −0.60 eV, counted from the valence-band top into the gap, and so inside the band. Only with the Fermi level there would interstitial Y (3+) and Te on Y (+) cost nothing. This is in the growth that favours p-type doping most, with chemical potentials, counted from the elements at 0 K, of −4.03 eV for Ba, −4.07 eV for Y and −0.20 eV for Te, in equilibrium with solid BaTe from the Materials Project.", "In that growth, with the Fermi level at the valence-band top, the formation energies, in the order in which the donors would pin it, are 1.80 eV for interstitial Y (3+), 0.60 eV for Te on Y (+), 0.70 eV for Y on Ba (+), 1.50 eV for the Te vacancy (2+), 5.09 eV for Y on Te (5+), 4.11 eV for Ba on Te (4+), 2.29 eV for Te on Ba (2+), 5.25 eV for Y on Te (4+, spin 1/2), 2.65 eV for interstitial Y (2+, spin 1/2), 2.91 eV for interstitial Ba (2+), 4.72 eV for Ba on Te (3+, spin 1/2), 5.49 eV for Y on Te (3+, spin 1), 5.86 eV for Ba on Te (2+, spin 1), 6.14 eV for Y on Te (2+, spin 1/2) and 7.40 eV for Y on Te (+, spin 1). Interstitial Y (3+) has 5 Te at 2.83 to 3.05 Å and 1 Ba at 3.39 Å.", "n-type limit: −0.86 eV, counted from the conduction-band bottom into the gap, and so inside the band. Only with the Fermi level there would the Ba vacancy (2−) cost nothing. This is in the growth that favours n-type doping most, with chemical potentials, counted from the elements at 0 K, of −1.89 eV for Ba, −0.86 eV for Y and −2.34 eV for Te, in equilibrium with solid BaTe from the Materials Project and solid Y₅Te₆ from Alexandria. The limit depends on how stable solid Y₅Te₆ really is, for which only a predicted structure was used.", "In that growth, with the Fermi level at the conduction-band bottom, the formation energies, in the order in which the acceptors would pin it, are 1.72 eV for the Ba vacancy (2−), 3.01 eV for the Y vacancy (3−), 1.14 eV for Ba on Y (−), 5.80 eV for Te on Ba (4−), 3.39 eV for interstitial Te (2−), 5.53 eV for Te on Ba (3−, spin 1/2), 4.04 eV for the Y vacancy (2−, spin 1/2), 6.56 eV for Te on Y (3−), 5.33 eV for Te on Ba (2−), 6.75 eV for Te on Y (2−, spin 1/2), 3.56 eV for interstitial Te (−, spin 1/2), 4.92 eV for Y on Te (−), 5.81 eV for Te on Ba (−, spin 1/2) and 6.80 eV for Te on Y (−). Where a defect costs more at a greater charge, by these energies it never takes that charge with the Fermi level in the gap. Around the Ba vacancy (2−), its 8 nearest Te (at first 3.53 to 3.72 Å away) move about 0.05 Å outwards.", "Te on Ba (4+), Te on Ba (+), Te on Ba (3+), Te on Y (3+) and Te on Y (2+) are left out, since each doesn't hold that charge here, and takes electrons from the valence band or from distant atoms. Ba on Te (+), the Te vacancy (2−), the Te vacancy (−), Te on Y (5−), Te on Y (4−), Ba on Te (2−), Ba on Te (−), Y on Te (3−) and Y on Te (2−) are left out, since each doesn't hold that charge here, and gives electrons to the conduction band or to distant atoms. Whether a defect holds a charge was tested only in PBEsol or r²SCAN, so a state that is left out might be held with the Fermi level between r²SCAN's band edge and HSE06's. Both limits lie beyond r²SCAN's own band edges, so such a state could pin the Fermi level sooner. A hole or an electron in a wide orbital that is made of a band's own states is taken to move with that band's edge from r²SCAN to HSE06. The formation energies above include that change, which is 0.11 eV for Ba on Te (2+, spin 1), 0.22 eV for the Y vacancy (2−, spin 1/2) and 0.22 eV for Y on Te (−). Far inside a band, a charge state that wasn't calculated can form first. So may one that the defect doesn't hold at the band's edge. Such a limit can therefore be too hopeful, by up to about 1 eV.", "The remaining notes are on the crystal's structure and ground state.", "The ground state's band edges weren't searched for again with spin–orbit coupling, so its gap with that may be too wide."]}, "run_times": {"this_property": ["Our DFT code, r²SCAN single point (28 atoms, 12 k-points): 37 s on 4 vCPUs (AMD EPYC).", "Our DFT code, r²SCAN single point (28 atoms, 60 k-points): 29 s on 16 vCPUs (AMD EPYC).", "Our DFT code, r²SCAN single point with band energies, 2 runs (28 atoms, 12 k-points): 16 s (bands at 7 k-points) and 62 s (bands at 76 k-points) on 16 vCPUs (AMD EPYC).", "Our DFT code, HSE06 single point with band energies (28 atoms, 6 k-points, bands at 2 k-points): 6.2 min on 32 vCPUs (Intel Xeon).", "Our DFT code, r²SCAN single point with band energies (28 atoms, 24 k-points, bands at 4 k-points): 62 s on 4 vCPUs (Intel Xeon Platinum 8259CL).", "Our DFT code, r²SCAN DFPT Γ-point phonons, permittivity and Born charges with their ground state (28 atoms, 24 k-points, further k-points of its own for the field's response): 13 s on one H100 GPU.", "pydefect, finite-size charge corrections, 153 runs: 2 to 4 s each on 4 vCPUs, summing to 6.7 min.", "Its runs, timed or not, include those on the perfect crystal, and any on an element, but not those behind its hull of competing phases."]}}